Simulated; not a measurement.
{"formula": "YZrSb2", "space_group": "R-3m", "property": "relaxed structure and formation energy", "method": {"name": "r²SCAN+rVV10", "program": "dft"}, "notes": ["A learned potential took the relaxation's first steps, and DFT finished it. No distortion of lower symmetry was looked for, except any that an order of spins or orbitals brings, so the crystal may be unstable against one.", "The values with spin–orbit coupling rest on a further run, with no atom moved. All the others leave it out.", "The hull is built from a list of measured and predicted phases of these elements, in the same method. Most of those were relaxed by a learned potential and then loosely by DFT, which in a few left the potential's cell as it was.", "In our tests the cohesive energies of 22 transition metals missed by 0.4 eV per atom on average, and a compound carries its elements' errors in proportion.", "The states at the Fermi level are averaged over about 0.1 eV.", "The formation energy is relative to hcp Y (ferromagnetic in r²SCAN+rVV10, unlike the real metal; the moments lower that metal by about 40 meV per Y atom), ω-Zr (lower in r²SCAN+rVV10 than its usual form) and rhombohedral Sb.", "Our list of phases has no other structure of this formula, so none was compared."], "values": {"formation_energy_eV_per_atom": -1.056, "energy_above_hull_meV_per_atom": 65, "cohesive_energy_eV_per_atom": 5.03, "band_gap_eV": 0.0, "states_at_fermi_level_per_eV_per_atom": 0.56, "unenhanced_sommerfeld_coefficient_mJ_per_K2_per_mol_of_atoms": 1.31, "density_g_per_cm3": 6.55, "volume_Å3_per_atom": 26.83, "magnetic_order": "none", "formation_energy_with_spin_orbit_eV_per_atom": -1.058, "band_gap_with_spin_orbit_eV": 0.0, "states_at_fermi_level_with_spin_orbit_per_eV_per_atom": 0.56, "dimensions_of_bonding": 3, "is_polar": false, "nearest_neighbours_Å": {"Zr–Sb": 2.94, "Y–Sb": 3.05}, "neighbours": {"Y": "6 Sb at 3.05 Å [octahedron]", "Zr": "6 Sb at 2.94 Å [octahedron]", "Sb": "3 Zr at 2.94 Å and 3 Y at 3.05 Å"}, "lowest_mixture_of_other_formulas": [{"formula": "YSb", "space_group": "Fm-3m", "share_of_atoms": 0.5, "formation_energy_eV_per_atom": -1.405, "structure_is_from": "the Materials Project"}, {"formula": "ZrSb", "space_group": "P2_13", "share_of_atoms": 0.5, "formation_energy_eV_per_atom": -0.836, "structure_is_from": "the Materials Project"}], "energy_above_that_mixture_meV_per_atom": 65}, "structure": {"cell": {"a": 4.216, "c": 20.924}, "sites": [["Y", "3a", 0, 0, 0], ["Zr", "3b", 0, 0, 0.5], ["Sb", "6c", 0, 0, 0.2455]], "relaxed_in": "r²SCAN+rVV10", "before_relaxation": {"source": "a calculated one from the Alexandria database", "space_group": "R-3m", "cell": {"a": 4.23, "c": 21.093}, "sites": [["Y", "3a", 0, 0, 0], ["Zr", "3b", 0, 0, 0.5], ["Sb", "6c", 0, 0, 0.2455]]}}, "notes_on_the_results": {"notes": ["No lower state came from starting with parallel or opposed spins."], "on_the_method": {"known_error": "On compounds with a large volume per atom in our tests, it missed measured formation enthalpies by 0.06 eV per atom and volumes by 1.7% on average. Its competing phases and elements may have used any of our builds. Put on one zero, their energies agreed within 0.13 meV per atom in nine of ten, but about one magnetic run in fifty ended in another state."}}, "run_times": {"relaxation_and_ground_state": ["The learned potential PET-MAD, first guess at the structure, which DFT may not use (4 atoms): 13 s on 4 vCPUs (AMD EPYC).", "r²SCAN+rVV10 single point, 7 runs: from 6 s (4 atoms, 392 k-points, light settings) to 15 s (8 atoms, 169 k-points, spin-polarised, light settings) on 4 vCPUs (Intel Xeon), summing to 73 s.", "r²SCAN+rVV10 single point, 2 runs (8 atoms, 196 k-points, spin-polarised, light settings): 14 to 16 s each on 16 vCPUs (Intel Xeon).", "r²SCAN+rVV10 relaxation (4 atoms, 392 k-points, 4 steps): 13 s on 4 vCPUs (Intel Xeon).", "r²SCAN+rVV10 relaxation (4 atoms, 2,048 k-points, 5 steps): 15 s on 16 vCPUs (Intel Xeon).", "r²SCAN+rVV10 single point with band energies (4 atoms, 500 k-points, bands at 213 k-points): 9 s on 4 vCPUs (AMD EPYC).", "r²SCAN+rVV10 single point with density of states (4 atoms, 1,372 k-points): 28 s on 4 vCPUs (Intel Xeon).", "r²SCAN+rVV10+SOC single point with density of states (4 atoms, 1,372 k-points): 29 s on 16 vCPUs (Intel Xeon).", "Together these used 29 vCPU-minutes."]}}